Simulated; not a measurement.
{"formula": "Os2Si3", "space_group": "Pbcn", "property": "a structure, formation energy and energy above competing phases from up to four learned potentials", "method": {"name": "a look by learned potentials, starting from the crystal as relaxed in r²SCAN", "program": "UPET 0.3.1; MACE 0.3.16; ASE 3.30", "run_in": "the learned potential PET-MAD", "as_run": ["Learned potentials relaxed the crystal again, with its symmetry kept, so the structure and all values here come from their relaxations and not from DFT's. They give no moments and no gap. This is PET-MAD's structure."], "in_general": "Up to four learned potentials, and not DFT, relax the crystal, its elements and its likeliest competing phases: PET-MAD 1.6 and PET-OMATPES, which learned r²SCAN, and PET-OMat and MACE-MPA-0, which learned PBE. The first that suits it gives the values. None has dispersion or tells magnetic orders apart. For nine in ten dense, nonmagnetic crystals, volume was within 1% of r²SCAN's, and energy above competing phases within 25 meV per atom. ASE relaxes each structure, and our own scripts compare their energies. A gas is taken as a solid, with a fixed correction to r²SCAN's gas in the potentials that learned that functional."}, "notes": ["potential | learned from | space group | volume (Å³ per atom) | formation energy (eV per atom) | height above the lowest mixture (meV per atom) | height above the formula's lowest other listed structure (meV per atom)", "Fixed settings of the potentials' relaxations of a crystal and its competing phases, unless a run says otherwise: BFGS moves the atoms and the cell together, in steps of up to 0.15 Å, until the forces are under 0.003 eV/Å or ten energies in a row lie within 0.04 meV per atom. It stops after 300 steps, or fewer in a cell of over 20 atoms, and has then settled only if its energy moved by under 2 meV per atom in the last fifth of those steps."], "values": {"volume_in_a_learned_potential_at_its_own_relaxed_structure_in_Å³_per_atom": 14.07, "formation_energy_in_a_learned_potential_at_its_own_relaxed_structures_in_eV_per_atom": -0.425, "energy_above_competing_phases_in_a_learned_potential_at_its_own_relaxed_structures_in_meV_per_atom": 4}, "structure": {"cell": {"a": 11.188, "b": 8.963, "c": 5.591}, "sites": [["Os", "4c", 0, 0.0374, 0.25], ["Os", "4c", 0, 0.577, 0.25], ["Os", "8d", 0.2449, 0.1871, 0.2377], ["Si", "8d", 0.0742, 0.2048, 0.9427], ["Si", "8d", 0.1324, 0.3965, 0.397], ["Si", "8d", 0.1804, 0.0636, 0.5895]], "relaxed_in": "r²SCAN", "starting_structure": "a calculated one from the Materials Project"}, "notes_on_the_results": {"notes": ["Learned potentials relaxed the crystal again, with its symmetry kept, so the structure and all values here come from their relaxations and not from DFT's. They give no moments and no gap. This is PET-MAD's structure.", "Relaxed Os₂Si₃: space group Pbcn, 40 atoms in the primitive cell, 14.07 Å³ per atom, 10.97 g/cm³", "{\"group\": \"Pbcn\", \"cell\": {\"a\": 11.182, \"b\": 8.974, \"c\": 5.607}, \"sites\": [[\"Os\", \"4c\", 0, 0.0379, 0.25], [\"Os\", \"4c\", 0, 0.5761, 0.25], [\"Os\", \"8d\", 0.2446, 0.1869, 0.239], [\"Si\", \"8d\", 0.0747, 0.2039, 0.9399], [\"Si\", \"8d\", 0.1265, 0.3881, 0.3977], [\"Si\", \"8d\", 0.1831, 0.0627, 0.5921]]}", "Neighbours: Os1 has 8 Si at 2.41 to 2.81 Å and 4 Os (2 at 2.88 and 2 at 3.05 Å). Os2 has 6 Si (2 at 2.35, 2 at 2.39 and 2 at 2.45 Å) and 4 Os (2 at 3.02 and 2 at 3.12 Å). Os3 has 7 Si at 2.37 to 2.54 Å and 4 Os (1 at 3.02, 2 at 3.03 and 1 at 3.05 Å). Si1 has 5 Os at 2.39 to 2.56 Å and 3 Si (1 at 2.62, 1 at 2.71 and 1 at 2.82 Å). Si2 has 4 Os at 2.35 to 2.49 Å and 1 Si at 2.77 Å. Si3 has 5 Os at 2.37 to 2.81 Å and 4 Si at 2.62 to 2.86 Å.", "PET-MAD | r²SCAN | Pbcn | 14.07 | −0.425 | 4 | −34", "PET-OMATPES | r²SCAN | Pbcn | 14.09 | −0.448 | −22 | −31", "PET-OMat | PBE | Pbcn | 14.28 | −0.434 | −31 | −31", "MACE-MPA-0 | PBE | Pbcn | 14.06 | −0.432 | −22 | −20", "Each potential's energies are on its own scale. It relaxed the elements too, and the listed phases that were likeliest to compete: 3 compounds of other formulas and one other structure of this formula. In PET-MAD the energy above these competing phases is 4 meV per atom, which is the height above the mixture.", "In each potential, the lowest mixture is 60% OsSi₂ (from the Materials Project, space group Cmce) and 40% OsSi (from the Materials Project, space group P2_13), by atoms. In each potential, the formula's lowest other listed structure is Os₂Si₃ (from the Materials Project, space group P-4c2).", "Relaxing the crystal took 15 steps in PET-MAD, 14 steps in PET-OMATPES (from PET-MAD's result), 14 steps in PET-OMat and 14 steps in MACE-MPA-0."]}, "run_times": {"this_calculation": ["The learned potentials MACE-MPA-0, PET-MAD, PET-OMat and PET-OMATPES, relaxation in each, 9 runs: from 21 s (2 atoms) to 51 s (40 atoms) on 4 vCPUs (AMD EPYC), summing to 4.7 min."]}}